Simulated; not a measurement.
{"property": "how strain changes a point defect's energies", "host": "WC-type TaN", "formula": "TaN", "defect": "Pt on a site of Ta", "symbol": "Pt_Ta", "method": "Plane-wave PAW DFT, in a supercell of 96 sites with 5×5×4 k-points, Methfessel–Paxton smearing of 0.2 eV and the defect's own symmetry, at 0 K and without vibrations, dispersion or spin–orbit coupling. It started on that site and was rattled and relaxed, and no other site was searched. PBEsol relaxed the atoms to 0.005 eV/Å without strain, and to 0.01 at each strain of the series. r²SCAN and RPBE each moved the atoms again, without strain. Each method has its own lattice and elastic constants, and its cutoff's middle is 510 eV in PBEsol, 570 eV in r²SCAN and 510 eV in RPBE. Each relaxed cell was searched for lower electronic states of that symmetry. A strained one starts from the unstrained structure and magnetic order, so another form may come lower under strain. Dipoles come from the stress less the perfect supercell's, averaged over the defect's own symmetry.", "known_error": "On about 4×4×4 k-points the main method (PBEsol, or RPBE in Fe, Co and Ni) missed 63 measured volumes of solutes and vacancies in elemental metals by just over 25% of their mean size on average, with every clear sign right, which narrowly fails a mark that was set beforehand. It was worst in iron and for both vacancies that were checked, whose contractions came out about twice the measured ones. No compound was checked. The series' departures from straight lines depend on the k-mesh, and are unsure.", "definitions": "Strain and stress are positive in tension. The conventional cell's a lies along x and its b in the plane of x and y, and tensors are listed as xx, yy, zz, yz, xz and xy. The elastic dipole is minus the formation energy's slope in the strain, with the atoms' chemical potentials fixed. The relaxation volume is that energy's slope in the pressure, where 1 Å³ is 6.24 meV/GPa. It's the crystal's change of volume at a fixed number of sites. An atom's listed neighbours are only its nearest, and may leave out bonds that are over about a tenth longer. Under biaxial strain the crystal is a film on the named plane with a free face, and under uniaxial stress a bar along the named direction with free sides, both by linear elasticity.", "notes": ["In this host the slopes under biaxial strain or uniaxial stress may depend on the k-mesh. In three of eight repeats on a finer k-mesh in non-cubic metals, a single defect's slope under biaxial strain or uniaxial stress moved by 12 to 17%, while its volume held.", "At some strains the program doubted the state or energy of the defect (carriers_across_gap)."], "host_crystal": {"space_group": "P-6m2", "a_b_c_Å": {"PBEsol": [2.924, 2.924, 2.871], "r²SCAN": [2.936, 2.936, 2.885], "RPBE": [2.964, 2.964, 2.913]}, "volume_per_atom_Å3": {"PBEsol": 10.63, "r²SCAN": 10.77, "RPBE": 11.08}, "bulk_modulus_GPa": {"PBEsol": 359, "r²SCAN": 356, "RPBE": 319}, "elastic_constants_in_PBEsol_GPa": {"C11": 666, "C12": 216, "C13": 156, "C33": 852, "C44": 254, "C66": 225}}, "structure_in_PBEsol": {"point_group_within_0.04_Å": "3m", "in_words": "One Pt has 3 N at 2.24 Å, and lies 0.23 Å from a site of Ta, which in the perfect crystal has 6 neighbours at a mean 2.22 Å.", "nearest_atoms_Å": ["Pt 0.00 0.00 0.00", "N 1.59 -0.92 1.28", "N -1.59 -0.92 1.28", "N 0.00 1.84 1.28"]}, "Bader_charges_and_volumes_in_PBEsol": "Pt -0.21 e and 16.2 Å³; the perfect host's N -1.57 e and 9.6 Å³; the perfect host's Ta +1.57 e and 11.6 Å³", "elastic_dipole_eV": {"PBEsol": [5.8, 5.8, 0.6, 0.0, 0.0, 0.0], "r²SCAN": [6.3, 6.3, 1.2, 0.0, 0.0, 0.0], "RPBE": [6.6, 6.6, 1.1, 0.0, 0.0, 0.0]}, "relaxation_volume_Å3": {"PBEsol": 1.9, "r²SCAN": 2.2, "RPBE": 2.5}, "slopes_of_the_formation_energy": {"meV_per_%_of_biaxial_strain": {"(0 0 1)": {"PBEsol": -115, "r²SCAN": -122, "RPBE": -129}}, "meV_per_%_of_strain_under_uniaxial_stress": {"[1 0 0]": {"PBEsol": -40, "r²SCAN": -43, "RPBE": -46}}}, "agreement_of_the_methods": "Each of the defect's volumes and slopes has 3 methods. Of the 3 that aren't close to zero, they agree on every sign, and their range is a median 12% of the largest size.", "series_in_PBEsol": {"hydrostatic_pressure": {"volume_change_%": [-1.5, 0.0, 1.5], "pressure_GPa": [5.57, 0.0, -5.19], "defect": {"change_in_formation_energy_meV": [63, 0, -66], "mean_distance_from_Pt_to_its_3_nearest_N_Å": [2.23, 2.243, 2.255]}}, "biaxial_strain_on_(0 0 1)": {"strain_%": [-2.0, -1.0, 0.0, 1.0, 2.0], "stress_GPa": [-17.87, -8.59, 0.0, 7.93, 15.24], "volume_change_per_unit_strain": 1.63, "defect": {"change_in_formation_energy_meV": [193, 105, 0, -124, -268], "mean_distance_from_Pt_to_its_3_nearest_N_Å": [2.2, 2.221, 2.243, 2.267, 2.293]}}, "uniaxial_stress_along_[1 0 0]": {"strain_%": [-1.0, 0.0, 1.0], "stress_GPa": [-6.01, 0.0, 5.63], "volume_change_per_unit_strain": 0.58, "defect": {"change_in_formation_energy_meV": [42, 0, -39], "mean_distance_from_Pt_to_its_3_nearest_N_Å": [2.235, 2.243, 2.25]}}}, "run_times": ["PBEsol relaxation, in the DFT code (96 atoms): 74 s on 32 vCPUs (AMD EPYC 9755).", "PBEsol relaxation and search for lower states of the perfect supercell, in the DFT code (96 atoms): 102 s on 32 vCPUs (AMD EPYC).", "PBEsol relaxation and search for lower states, in the DFT code (96 atoms): 759 s on 32 vCPUs (AMD EPYC 9755).", "PBEsol relaxations and searches for lower states under strain of the perfect supercell, in the DFT code, 3 runs (96 atoms): 244 to 500 s each on 32 vCPUs (AMD EPYC).", "PBEsol relaxations and searches for lower states under strain, in the DFT code, 3 runs (96 atoms): 1,832 to 4,934 s each on 32 vCPUs (AMD EPYC 9755, Intel Xeon).", "r²SCAN relaxation and search for lower states of the perfect supercell, in the DFT code (96 atoms): 177 s on 32 vCPUs (AMD EPYC).", "r²SCAN relaxation and search for lower states, in the DFT code (96 atoms): 2,753 s on 32 vCPUs (Intel Xeon).", "RPBE relaxation and search for lower states of the perfect supercell, in the DFT code (96 atoms): 99 s on 32 vCPUs (AMD EPYC).", "RPBE relaxation and search for lower states, in the DFT code (96 atoms): 750 s on 32 vCPUs (Intel Xeon)."]}